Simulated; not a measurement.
{"formula": "Al2CrS4", "space_group": "Fd-3m", "property": "orbital make-up of the electronic states", "method": {"name": "r²SCAN, with Löwdin's projections of the states", "program": "our DFT code", "known_error": "In our tests on 61 crystals, our DFT code and VASP agreed within 0.05 eV on a centre and 1 point on a share nine times in ten, but another choice of orbitals often changes a share by 10 to 60% of itself, and typically moves a centre by 0.1 eV, or by 0.3 for an early metal's d and 0.7 for a metal's p."}, "notes": ["Our DFT code projects the states on free atoms' orbitals, made orthogonal by Löwdin's method, and our own script averages over energy, so counts and shares are approximate.", "A shell's centre is the mean energy of the middle 80% of its filled states, over all its element's atoms, and its marks are the means around their 10% and 90% points. Its count includes its share of the bonds, so a formally empty shell has one too.", "Energies are from the Fermi level, and states are counted down to −17 eV. A shell may have gaps between its marks, so its centre is a mean and needn't be a level. Weight in a distant band can pull a mark far out, and the centre too.", "Densities of states are of both spins, and are converged to about 5%, except beside narrow peaks and in dips. Those at the Fermi level are averaged over about 0.1 eV, so beside a steep edge they take in its tail.", "The rest of the states lies in shells that aren't named, such as most elements' outer s, or in no orbital, as between the atoms. Most metals' empty p shells aren't projected on, so their neighbours' counts and shares take in part of that weight.", "The remaining notes are on the crystal's structure and ground state.", "Without a U, r²SCAN can turn an insulating sulfide or selenide with moments into a metal, as r²SCAN did GaV₄S₈ in our tests, though most such metals had no gap in HSE06 either.", "r²SCAN can give a metal moments that are too large, or that the real one lacks, and can choose the wrong order."], "caution": "The crystal's structure or ground state is in some doubt; see the notes after the results.", "values": {"filled_shells": {"Al 3p": {"electrons_per_atom": 1.7, "centre_eV": null, "lower_mark_eV": null, "upper_mark_eV": -2.8}, "Cr 3d": {"electrons_per_atom": 4.7, "centre_eV": -1.78, "lower_mark_eV": -4.6, "upper_mark_eV": -0.2}, "S 3p": {"electrons_per_atom": 4.7, "centre_eV": -3.83, "lower_mark_eV": -6.4, "upper_mark_eV": -2.0}}, "states_at_the_fermi_level_per_eV_per_atom": 0.44, "mean_states_per_eV_per_atom_in_ranges_from_the_fermi_level": {"−1.5 to 0 eV": 0.37, "−0.3 to 0 eV": 0.5, "0 to 0.3 eV": 0.31, "0 to 1.5 eV": 0.1}, "shares_at_the_fermi_level_percent": {"Cr 3d": 58, "S 3p": 34, "Al 3p": 2, "the rest": 7}, "states_at_the_fermi_level_per_eV_per_atom_of_its_element": {"Al 3p": 0.028, "Cr 3d": 1.78, "S 3p": 0.26}}, "structure": {"origin_choice": 2, "cell": {"a": 10.086}, "sites": [["Al", "16c", 0, 0, 0], ["Cr", "8b", 0.375, 0.375, 0.375], ["S", "32e", 0.2398, 0.2398, 0.2398]], "relaxed_in": "r²SCAN", "starting_structure": "a guess, made by putting other elements into another crystal's structure, and relaxing or resizing it with learned potentials"}, "ground_state": {"method": "r²SCAN", "program": "our DFT code", "energy_above_hull_meV_per_atom": 76, "magnetic_order": "ferromagnetic"}, "notes_on_the_results": {"notes": ["Part of Al 3p lies far down, among the s bands, which pull its lower mark down to −14.3 eV, and can pull its centre too, which comes out at −7.82 eV, so neither is given as a value.", "Within 1.5 eV of the Fermi level the density of states, per eV and atom and averaged over about 0.1 eV, is highest (0.58) at −0.10 eV. It stays above half of that from −0.28 to +0.28 eV. Unaveraged, it is under 0.002, as in a gap or a very light band, from about +0.58 to +1.18 eV.", "The remaining notes are on the crystal's structure and ground state.", "Another structure of this formula, one from the Materials Project in space group Imma, lies 43 meV per atom below the crystal.", "The Cr ions lie on a symmetry axis and, by a rough count from the net moment, may have their d level partly filled. Uniform strains that split it led to no clearly lower state, but no run started from a Jahn–Teller distortion that alternates from ion to ion. So r²SCAN could have missed a gap that needs such a distortion, or an order of the orbitals or charges."]}, "run_times": {"this_property": ["Our DFT code, r²SCAN single point with density of states (14 atoms, 6×6×6 k-mesh, 11×11×11 k-mesh for the density of states, spin-polarised): 17 s on 16 vCPUs (Intel Xeon)."]}}